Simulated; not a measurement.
{"formula": "K3ScOs2O9", "space_group": "P-3m1", "property": "magnetic ground state among collinear orders", "method": {"name": "r²SCAN", "program": "dft", "known_error": "On oxides and halides that come out as metals without a U in our tests, it told rightly whether a magnet has a net moment or is an antiferromagnet in 25 of 44, and gave moments to 32 of 38 that have no magnetic order. Its competing phases and elements may have used any of our builds. Put on one zero, their energies agreed within 0.13 meV per atom in nine of ten, but about one magnetic run in fifty ended in another state."}, "notes": ["The moments are spins alone, and a site's is that within a sphere whose radius is about 0.4 of its atom's shortest bond.", "The values with spin–orbit coupling rest on a further run, with no atom moved and the spins started along c. All the others leave it out.", "Without a U, r²SCAN can turn an insulating oxide or halide with moments into a metal.", "r²SCAN can give a metal moments that are too large, or that the real one lacks, and can choose the wrong order."], "caution": "Some of these results are doubtful; see the notes after them.", "values": {"magnetic_order": "antiferromagnetic", "kind_of_order_is_decided_in_this_method": false, "net_moment_μB_per_formula_unit": 0.0, "site_moments_μB": {"Os": [0.22, -0.22]}, "with_spin_orbit": {"sizes_of_spin_moments_μB": {"Os": 0.0}}, "without_it_on_the_same_k_points": {"sizes_of_spin_moments_μB": {"Os": 0.22}}, "list_of_orders": [{"order": "the ground state's order (spins opposed in all of the Os–Os pairs at 3.90 Å and none at 5.65 Å)", "energy_meV_per_magnetic_atom": -8.0}, {"order": "spins opposed in 2/3 of the Os–Os pairs at 3.90 Å and 2/3 at 5.65 Å", "energy_meV_per_magnetic_atom": -2.5}, {"order": "parallel spins (0.1 μB on Os)", "energy_meV_per_magnetic_atom": -1.6}, {"order": "no moments", "energy_meV_per_magnetic_atom": 0}]}, "structure": {"cell": {"a": 5.567, "c": 6.851}, "sites": [["K", "1a", 0, 0, 0], ["K", "2d", "1/3", "2/3", 0.3387], ["Sc", "1b", 0, 0, 0.5], ["Os", "2d", "1/3", "2/3", 0.8387], ["O", "3e", 0.5, 0, 0], ["O", "6i", 0.1746, 0.8254, 0.6812]], "relaxed_in": "r²SCAN", "starting_structure": "a calculated one from the Alexandria database"}, "ground_state": {"method": "r²SCAN", "program": "dft", "energy_above_hull_meV_per_atom": 0}, "notes_on_the_results": {"notes": ["By their coarse meshes of k-points, the list's energies can be several meV off.", "The magnetic order is undecided, since the lowest states are too close to rank with confidence. The values are for one of them. Spins are opposed in all of the Os–Os pairs at 3.90 Å and in none at 5.57 Å. The spins form (001) layers 2.2 to 4.6 Å apart, two up and two down. The pairs that O bridges at over 140° are Os–O–Os at 3.90 Å (180°), all opposed.", "This is the lowest state found from nine collinear starts. The list's distances and energies, per Os, are from rougher runs with fewer k-points, on the structure relaxed from parallel spins. With the two compared states relaxed and with the full k-points, this state lies 1.0 meV per Os below the state without moments.", "The moments vanish in a run with spin–orbit coupling, so the magnetic order that is given may exist only without it."]}}